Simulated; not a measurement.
{"formula": "Mg5ZnO6", "space_group": "C2/m", "property": "dielectric response", "method": {"name": "r²SCAN perturbation theory, at 0 K", "program": "dft", "known_error": "In our tests against measurements, in r²SCAN, electronic permittivities of main-group and closed-shell compounds were typically 4% too high (65 crystals), and static ones under 20 were 4% off (85, mostly measured at room temperature)."}, "notes": ["The indices and the reflectance, at normal incidence, hold well below the gap and above the vibrations, and the polarisability is by Clausius and Mossotti's relation. A single permittivity is a mean over directions, and the single index and the reflectance follow from the mean electronic permittivity. The principal indices are listed lowest first, and the birefringence is their spread.", "Tensors have x along a and y in the plane of a and b, and a Born tensor is that of the atom at its site's listed position, with a row for each direction of the field. An element's sites are numbered in the structure's order.", "The listed frequencies are harmonic, at Γ and transverse, with each degenerate set given once. Stability away from Γ wasn't calculated.", "The remaining notes are on the crystal's structure and ground state.", "The gap in r²SCAN is typically 20 to 30% too narrow, by our tests."], "values": {"static_permittivity": 11.4, "electronic_permittivity": 3.23, "ionic_permittivity": 8.12, "refractive_index": 1.8, "principal_refractive_indices": [1.797, 1.799, 1.799], "birefringence": 0.001, "reflectance_below_the_gap": 0.081, "electronic_polarisability_Å3_per_formula_unit": 11.4, "static_permittivity_tensor": [[11.4, 0, 0], [0, 11.3, 0], [0, 0, 11.4]], "electronic_permittivity_tensor": [[3.23, 0, 0], [0, 3.24, 0], [0, 0, 3.23]], "born_charges_e": [{"site": "Mg1", "mean": 2.03, "tensor": [[2.08, 0, 0], [0, 1.89, 0], [-0.01, 0, 2.11]]}, {"site": "Mg2", "mean": 2.03, "tensor": [[1.94, 0, 0], [0, 2.04, 0], [0, 0, 2.11]]}, {"site": "Mg3", "mean": 1.98, "tensor": [[2.04, 0, 0], [0, 2.04, 0], [0, 0, 1.87]]}, {"site": "Zn", "mean": 2.21, "tensor": [[2.22, 0, 0], [0, 2.22, 0], [0.01, 0, 2.19]]}, {"site": "O1", "mean": -2.03, "tensor": [[-2.12, 0, 0.12], [0, -1.95, 0], [0.12, 0, -2.03]]}, {"site": "O2", "mean": -2.05, "tensor": [[-2.01, 0.09, -0.06], [0.06, -2.09, 0.11], [-0.06, 0.1, -2.05]]}], "infrared_active_frequencies_cm-1": [185, 192, 196, 276, 301, 344, 379, 380, 384, 390, 401, 403, 407, 465, 496, 510, 520, 525], "permittivity_that_each_adds": [0.36, 0.39, 0.34, 0.01, 0.03, 0.02, 1.51, 1.65, 1.97, 0.53, 0.8, 0.0, 0.47, 0.0, 0.01, 0.0, 0.01, 0.0], "other_optical_frequencies_cm-1": [289, 302, 342, 345, 355, 375, 389, 403, 423, 431, 475, 498, 513, 528, 575], "highest_polar_longitudinal_frequency_cm-1": 696}, "structure": {"cell": {"a": 5.164, "b": 8.94, "c": 5.163, "beta": 109.51}, "sites": [["Mg", "2a", 0, 0, 0], ["Mg", "4g", 0, 0.3346, 0], ["Mg", "4h", 0, 0.1669, 0.5], ["Zn", "2d", 0, 0.5, 0.5], ["O", "4i", 0.2467, 0, 0.7535], ["O", "8j", 0.2472, 0.1687, 0.2479]], "relaxed_in": "r²SCAN", "starting_structure": "a calculated one from the Alexandria database"}, "ground_state": {"method": "r²SCAN", "program": "dft", "energy_above_hull_meV_per_atom": 15, "magnetic_order": "none"}, "notes_on_the_results": {"notes": ["Of the 8.12 that the ions add to the mean permittivity, 1.97 comes from the vibration at 384 cm⁻¹ (kinetic energy 59% O and 41% Mg), 1.65 from that at 380 cm⁻¹ (58% O and 41% Mg) and 1.51 from that at 379 cm⁻¹ (59% Mg and 40% O). The lowest vibration that adds 0.1 or more is at 185 cm⁻¹ (70% Zn and 21% Mg), and adds 0.36. The polar vibrations' mean frequency, weighted by what each adds and taken over inverse squares, is 324 cm⁻¹.", "The lowest optical vibration's kinetic energy is 70% Zn and 21% Mg, and the highest one's 100% O.", "The structure's symmetry forbids piezoelectricity."]}, "run_times": {"this_property": ["r²SCAN DFPT Γ-point phonons, permittivity and Born charges with their ground state (12 atoms, 84 k-points, 84-point k-mesh for the density and further k-points of its own for the field's response): 22 s on 16 vCPUs (AMD EPYC)."]}}